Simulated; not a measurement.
{"formula": "Cs2CuAuI6", "space_group": "I4/mmm", "property": "effective masses", "method": {"name": "r²SCAN+rVV10 without spin–orbit coupling or phonons, as the bare bands' conductivity masses, averaged over each edge's carriers at 300 K", "program": "The DFT code and BoltzTraP2 26.3.1", "known_error": "We have no test on the edges of a gap that may lie between d levels, whose masses depend strongly on the functional."}, "notes": ["A carrier's mass is the harmonic mean over directions.", "The distance to the next band is the least at one k-point, among the states within 0.1 eV of the edge.", "Spin–orbit coupling on its heavy atoms can change the masses markedly.", "Coordinates of k are in the reciprocal axes of the conventional cell.", "The remaining notes are on the crystal's structure and ground state.", "r²SCAN+rVV10 puts Cu's and Ag's filled d levels too high, so such a compound's gap is typically 1 to 2 eV too narrow, and can close."], "structure": {"cell": {"a": 8.124, "c": 11.828}, "sites": [["Cs", "4d", 0, 0.5, 0.25], ["Cu", "2a", 0, 0, 0], ["Au", "2b", 0, 0, 0.5], ["I", "4e", 0, 0, 0.2093], ["I", "8h", 0.2663, 0.2663, 0]], "relaxed_in": "r²SCAN+rVV10", "starting_structure": "a calculated one, made by putting other elements into a structure from the Materials Project or the Crystallography Open Database and relaxing it with the learned potential PET-OMat"}, "values": {"electron_mass_mₑ": 0.46, "electron_masses_by_direction_mₑ": {"in the ab plane": 0.3, "along c": 49}, "electron_density_of_states_mass_mₑ": 2.1, "effective_density_of_conduction_states_at_300_K_per_cm3": 7.8e+19, "conduction_bottom_at": "near k = (0.48, 0, 0.02)", "distance_to_the_next_conduction_band_eV": 1.94, "hole_mass_mₑ": 0.36, "hole_masses_by_direction_mₑ": {"in the ab plane": 0.25, "along c": 2.7}, "hole_density_of_states_mass_mₑ": 1.5, "effective_density_of_valence_states_at_300_K_per_cm3": 4.4e+19, "valence_top_at": "near k = (0.4, 0, 0)", "distance_to_the_next_valence_band_eV": 0.17}, "ground_state": {"method": "r²SCAN+rVV10", "program": "dft", "energy_above_hull_meV_per_atom": 0, "magnetic_order": "none"}, "run_times": {"this_property": ["r²SCAN+rVV10 single point with band energies, 2 runs (10 atoms, 75 k-points): 15 s (bands at 18 k-points) and 19 s (bands at 2 k-points) on 4 vCPUs (Intel Xeon).", "r²SCAN+rVV10 single point with band energies, 5 runs (10 atoms, 75 k-points): from 22 s (bands at 255 k-points) to 35 s (bands at 320 k-points) on 16 vCPUs (Intel Xeon), summing to 2.3 min.", "BoltzTraP2, band interpolation and Boltzmann transport (10 atoms, 5 bands, 611 irreducible k-points): 7 s on 4 vCPUs (AMD EPYC).", "Together these used 40 vCPU-minutes."]}}